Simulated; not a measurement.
{"step": "Ti(NH2)(HF)* → Ti(NH2)* + HF*", "face": "TiN(100)", "about": "Part of a network of reactions for the thermal atomic layer deposition of TiN on itself. The slab was cut from the crystal at rev-vdW-DF2's lattice (a = 4.230 Å), and is 6.4 Å thick, with its lowest 50% of atoms held and N and Ti outermost. In rev-vdW-DF2 it had the lowest surface energy of 6 endings with the film's own formula, of 6 low-index faces that aren't polar, each in its smallest cell. In rev-vdW-DF2's tests of this slab with Cl, CO and an adatom, a finer k-mesh than the energies' moved an energy of adsorption by up to 0.03 eV (1.4%), a wider cell (where the site was the same) by 0.010 eV (0.5%), and more held layers by 0.12 eV (6.2%), where the percentages are of those energies' mean size. Its low work function can bring the program's warning of density in the vacuum, but 7.5 Å more vacuum moved the energies of NH₃, NH₂ and Br by under 0.001 eV (0.1% of their binding). Vibrations are taken on a rigid slab, so by the reduced mass the stretch of a bond to one of its N, other than H's, can be a quarter or more too low.", "method": "Plane-wave PAW DFT in our DFT code. rev-vdW-DF2 made the structures and vibrations, from starts that learned potentials proposed, and r²SCAN+rVV10, optB88-vdW and RPBE are single points on those structures. optB88-vdW is close kin to rev-vdW-DF2, so their agreement shows little, and RPBE has no dispersion, so it binds large fragments too weakly. A star marks what is adsorbed. Each fragment is alone in its cell on a clean face, where a film that grows is crowded and rough. Energies are electronic, with no zero-point energy unless they say so. The slab is Ti48N48, with its lowest 48 atoms held, in a cell of 1.07 nm² by 27.5 Å, with a dipole correction. Its k-mesh is 2×2 shifted for structures and 3×3 for energies, which are extrapolated from a Gaussian smearing of 0.2 eV. Each energy had a search for lower electronic states. rev-vdW-DF2's also tested for a magnet, and the other methods have spin only where it found one. Wavenumbers are with the slab held still, so by the reduced mass the stretch of a bond to one of its atoms is too low, by up to about half where that atom is much the lighter. Reactants and products are each at their lowest found, and apart, from runs that aren't among those timed here. Atoms count as bonded within 1.22 times the sum of their covalent radii plus 0.1 Å, and hollows of different stacking aren't told apart.", "search": "The learned potential PET-MAD began 18 scans and 40 guesses with the bonds half made, and refined the lowest. Another learned potential climbed from 32 copies of the lowest tops. DFT tried 2 of the lowest paths, and a lower one may exist. Moves between sites and conformers are taken to be faster than the step. One calculator jumped between all these structures, which is the likely cause of any warning on its trajectory's energy.", "known_errors": ["Against 15 barriers of small molecules on Ru, Rh, Ir and NiAl, derived from measurements (three are those of functionals that match molecular beams, one of them RPBE), the mean absolute error was 0.41 eV (46% of the mean size) in rev-vdW-DF2, 0.50 (55%) in r²SCAN+rVV10, 0.35 (39%) in optB88-vdW and 0.16 (18%) in RPBE. On average rev-vdW-DF2 put the 7 from the gas 0.56 eV (77%) too low, the 5 splittings on the surface 0.29 eV (31%) too low and the 3 recombinations 0.28 eV (22%) too high. In rev-vdW-DF2, 29 differences between them of over 0.2 eV (0.87 on average) were 58% off, and 86% had the right sign. So rev-vdW-DF2 missed our pass mark (0.2 eV and 25%, with differences under 50% off and 85% right in sign). RPBE met it. Trends between faces are barely tested. No measured case had a halogen, a precursor or a large ligand, or was on Mo or a silicide.", "In all 26 whole reactions that were checked against tabulated enthalpies (of metal halides, carbonyls and RuO₄), all four methods put the way from the gaseous precursor to the film too far uphill, by a mean 1.6 to 1.9 eV a molecule (47% to 57% of the mean size). Their spread doesn't show this error, and how it's shared among the steps is unknown.", "A random 162 steps were searched again on PET-MAD alone, about three times as hard and from another seed. In rev-vdW-DF2 its top was over 0.1 eV lower (about 14% of a typical barrier) in 24, and that much higher in 11. Only 10 of the lower ones were converged saddles that lead to the products, and those were at most 0.5 eV lower.", "As a test of the program alone, VASP made r²SCAN+rVV10 single points on the same structures for 1099 steps of smaller fragments without spin. Its barriers differed from our DFT code's by a mean 0.004 eV (0.6% of their mean size), and by at most 0.03."], "outcome": "On the lowest proposed path DFT couldn't converge this step's saddle, so the barrier is only an estimate, which may be too high or too low. The top is no stationary point: DFT relaxed it with its reacting coordinates held where PET-MAD's path was highest, and with springs on any other bond within the adsorbate that was about to part. Its distances from the slab were held too, as a first relaxation slid away from that point or was otherwise unsound. ", "in_rev-vdW-DF2": {"apart": {"Ti(NH2)*": "Ti to 1 N and 4 Ti; N to 1 Ti"}, "along_the_path": {"top": {"eV_against_the_top_on_the_structures_mesh": 0.0, "parting_Ti1–F2_Å": 4.75, "bonded": "Ti to 1 N and 4 Ti; N to 1 Ti"}}, "at_the_top": {"bonds_to_the_slab_Å": {"Ti1–N(s)": [1.86], "Ti1–Ti(s)": [2.8, 2.88, 2.99, 3.08], "N4–Ti(s)": [2.25]}, "own_bonds_Å": {"F2–H3": 0.93, "Ti1–N4": 2.0, "N4–H5": 1.02, "N4–H6": 1.03}, "bader_charge_e": 0.24, "bader_charges_e": {"Ti1": 0.87, "F2": -0.71, "H3": 0.69, "N4": -1.29, "H5": 0.34, "H6": 0.33}, "work_function_eV": {"clean": 3.17, "with_it": 3.52}, "d_band_centre_of_the_bonded_atoms_when_clean_eV": 0.79, "moment_of_the_cell_μB": 0.99, "largest_move_of_a_slab_atom_Å": 0.15, "wavenumbers_cm-1": "17i 4 22 85 90 120 123 138 281 334 435 525 571 582 1446 3319 3416 3909", "structure_Å": "Ti1 0.00 0.00 1.85; F2 -0.27 2.25 6.03; H3 -0.64 2.80 5.37; N4 0.15 -1.97 2.21; H5 -0.61 -2.53 2.61; H6 1.04 -2.28 2.62; Ti(s) 0.22 -2.16 -0.03; Ti(s) -0.65 2.16 -0.11; Ti(s) 1.98 0.43 -0.08; Ti(s) -2.35 -0.42 -0.09; N(s) -0.19 0.01 0.00"}}, "notes": ["Ti(NH2)(HF)* has no energy, as it relaxed to TiH(NH2)F*.", "HF* has no energy, as it relaxed to F* + H*."], "run_times": ["a search for a fragment's poses with the learned potential PET-MAD (102 atoms): 393 s on 16 vCPUs (Intel Xeon).", "a search for a step's saddles with the learned potential PET-MAD (102 atoms): 1,774 s on 16 vCPUs (Intel Xeon).", "rev-vdW-DF2 search for a saddle and its ends in our DFT code, with the learned potential PET-MAD choosing the steps (102 atoms): 4,702 s on 16 vCPUs (Intel Xeon).", "rev-vdW-DF2 relaxation of a slab in our DFT code (96 atoms): 72 s on 16 vCPUs (Intel Xeon).", "rev-vdW-DF2 single point on a slab in our DFT code, with a search for lower electronic states, 2 runs (96 atoms): 30 to 1,072 s each on 16 vCPUs (AMD EPYC, Intel Xeon).", "r²SCAN+rVV10 single point on a slab in our DFT code, with a search for lower electronic states (96 atoms): 222 s on 16 vCPUs (AMD EPYC).", "optB88-vdW single point on a slab in our DFT code, with a search for lower electronic states (96 atoms): 52 s on 16 vCPUs (AMD EPYC).", "RPBE single point on a slab in our DFT code, with a search for lower electronic states (96 atoms): 204 s on 16 vCPUs (Intel Xeon).", "searches for saddles and their ends with a learned potential, and not DFT (102 atoms): 55 s on one shared H100.", "rev-vdW-DF2 relaxation of a held top in our DFT code, with the learned potential PET-MAD choosing the steps (102 atoms): 817 s on 16 vCPUs (Intel Xeon).", "rev-vdW-DF2 single point on a slab in our DFT code, with a search for lower electronic states (102 atoms): 739 s on 32 vCPUs (Intel Xeon).", "r²SCAN+rVV10 single point on a slab in our DFT code, with a search for lower electronic states (102 atoms): 310 s on 32 vCPUs (AMD EPYC).", "optB88-vdW single point on a slab in our DFT code, with a search for lower electronic states (102 atoms): 622 s on 32 vCPUs (Intel Xeon).", "RPBE single point on a slab in our DFT code, with a search for lower electronic states (102 atoms): 288 s on 32 vCPUs (AMD EPYC).", "rev-vdW-DF2 force constants of an adsorbate by finite differences in our DFT code (102 atoms): 990 s on 16 vCPUs (AMD EPYC)."]}